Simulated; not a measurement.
{"material": "amorphous SiO₂/largely crystalline HfO₂ with an oxide layer of 50% Nd and 50% Sc, at 3.6×10¹⁴ cations/cm²", "family": "thinner and thicker dipole layers between amorphous silica and largely crystalline hafnia", "design": {"dopant": "Sc", "codopant": "Nd", "share": 50, "cations": 4}, "added_cations_1e14_per_cm2": {"Nd": 1.81, "Sc": 1.81}, "method": "Learned potentials made this structure. NEP89 quenched the two films, and PET-MAD relaxed them, and then, with every mass set to 25 u, melted the middle of the stack at 5000 K, held it at 3200 K for 4.5 ps, cooled it to 1400 K in 9 ps and then to 100 K, and relaxed it. r²SCAN in our DFT code at 500 eV (PAW, Γ point, dipole correction) then relaxed it for up to 12 steps, towards 0.12 eV/Å. Atoms tagged 0 stayed where the potentials put them, and those tagged 2 moved as one body. The undoped stacks' and crystalline oxides' values were calculated beforehand in our DFT code, with the same PAW files. A threshold shift is the vacuum step of a blank, which is the same stack with a layer of HfO₂, less this stack's. The learned potential is poor for open 4f shells, so it melted La in place of Nd, and only the DFT relaxation tells the two apart. There Nd is trivalent, with its 4f electrons held in the core, so their levels are left out of the gap. The blank's layer has as many cations as this one. What HSE06 adds to the blank is taken from a blank with eight. No cell was tested for whether bonds still join the silica to the hafnia.", "check_against_measurements": "At this dose the method failed its check. With La, Al and Y, mean shifts from the blank were 0.165 V off, where predicting no shift gives 0.166, though the three came out in the measured order. From the stack with no layer, which wasn't the check's zero, they were 0.05 V off. The measured values were interpolated or scaled from other doses, and the other elements and quantities are unchecked at this one. No measured shift was compared for Nd. Measured with Sc alone, in other stacks: −0.05 V for a whole film of its oxide, with fixed charge taken out (Adachi et al., ECS Transactions 11(4), 157, 2007).", "limits": "There is no silicon channel, gate metal or fixed charge, and the layer was put at the interface by hand. The potentials have no explicit long-range electrostatics. PET-MAD's energies favour large dipoles more than r²SCAN's do, so it probably exaggerates differences between layers. The slab's free faces can set its gap. The melt's height is fixed by an assumed volume for each oxide, which the added thickness mostly repeats.", "note": "This is one small glass. Its step scatters from glass to glass by 0.6 to 1.2 V, depending on the layer, so only the mean of many is a prediction. A state's shares are as our DFT code divides it among the atoms, and another division would give other shares.", "caution": "Some of these results are doubtful; see the notes after them.", "zero_of_the_shifts": "The blank only adds HfO₂ to HfO₂, which should shift nothing, yet its vacuum step lies 0.21 ± 0.05 V from that of the stack with no layer, for an unknown cause. So the zero of these shifts is unsure by about that much, and those from the blank were mostly more negative than the measured ones.", "threshold_shift_of_all_cells_V": {"mean": -0.239, "standard_error": 0.07, "cells": 127, "mean_from_the_stack_with_no_layer": -0.028}, "r2SCAN": {"vacuum_step_hafnia_less_silica_eV": -2.265, "slab_gap_eV": 3.695, "highest_filled_state_shares": {"Si": 0.03, "O": 0.95, "Hf": 0.01, "Nd": 0.01, "Sc": 0.0}, "lowest_empty_state_shares": {"Si": 0.0, "O": 0.39, "Hf": 0.6, "Nd": 0.0, "Sc": 0.0}, "threshold_shift_V": 0.734, "largest_force_left_eV_per_angstrom": 0.09, "dopants": {"Nd": {"effective_coordination_number": 5.1, "oxygen_bond_angstrom": 2.37, "share_of_its_oxygens_on_Si": 0.17, "share_of_its_oxygens_on_Hf": 0.92}, "Sc": {"effective_coordination_number": 5.13, "oxygen_bond_angstrom": 2.082, "share_of_its_oxygens_on_Si": 0.27, "share_of_its_oxygens_on_Hf": 0.91}}, "Si_O_Si_bridges": 44, "oxygens_on_one_Si": 8, "O_O_bonds": 0}, "structure_from_the_learned_potentials": {"cell_angstrom": [10.5, 10.5, 28.0], "elements": "Si O O Si O O O O O O O O O O Si O O O O Si O Si O Si O O O Si O O Si O Si Si O O O O O Si O O Si Si Si Si Si O O O O O O Si Si O O O Si Si Si Si O O O O O O Si Si O O O O Hf O O Hf Hf O O Hf O O O O O Hf Hf O O Hf Hf O O Hf O O O O O Hf O O O Hf Hf Hf O O Hf O O O Hf O O O O O O O O Hf O Hf Hf Hf Hf O O O O O O O O Hf Hf Hf Hf O O O O Nd O Sc O Nd Sc O O O", "tags": "1001111100110100100000001010110110011001000101000001100100111100111110012212212222211111122211212111212122211212122211221122112121112212122211111111111111", "positions_angstrom": [[5.38, 5.125, 9.938], [6.033, 1.217, 6.399], [3.886, 8.082, 8.714], [3.119, 4.901, 11.85], [1.072, 1.693, 11.878], [4.362, 8.167, 13.084], [10.168, 0.406, 9.971], [6.374, 3.895, 10.306], [4.447, 2.524, 8.125], [1.002, 2.716, 5.362], [2.928, 3.387, 12.357], [9.253, 0.686, 12.498], [8.086, 0.843, 8.084], [1.524, 7.694, 9.861], [3.244, 1.565, 8.655], [6.092, 9.52, 7.931], [1.747, 5.697, 11.634], [9.304, 9.105, 8.133], [6.905, 5.936, 6.127], [1.547, 9.244, 5.966], [5.449, 5.414, 8.378], [9.769, 4.477, 8.594], [0.288, 3.91, 7.494], [2.596, 6.413, 6.088], [7.998, 2.874, 12.071], [10.462, 9.365, 5.686], [0.884, 9.656, 12.075], [6.982, 0.121, 7.101], [6.355, 6.387, 13.388], [3.872, 4.835, 10.41], [2.14, 1.703, 5.976], [10.197, 7.196, 11.627], [6.994, 6.578, 11.908], [4.805, 9.402, 8.902], [7.857, 9.764, 6.032], [8.916, 3.569, 9.65], [8.098, 5.433, 11.544], [8.753, 5.523, 7.904], [1.642, 5.239, 5.49], [2.653, 1.958, 11.706], [5.622, 3.816, 6.226], [9.032, 7.354, 6.07], [8.516, 5.862, 6.34], [8.555, 1.963, 13.295], [4.952, 2.414, 6.574], [0.068, 0.472, 11.569], [9.152, 8.893, 6.498], [4.192, 6.049, 6.069], [2.104, 0.169, 5.424], [2.278, 7.878, 5.384], [9.487, 4.816, 5.479], [2.866, 1.996, 10.114], [5.614, 8.312, 17.239], [5.515, 5.344, 6.742], [2.284, 7.912, 8.466], [5.321, 9.343, 10.422], [2.138, 6.531, 7.644], [2.01, 1.713, 7.613], [8.89, 10.349, 9.129], [4.783, 6.756, 13.726], [0.728, 6.481, 10.64], [7.892, 3.94, 10.887], [3.814, 0.082, 8.492], [1.738, 9.137, 7.569], [0.168, 5.412, 9.586], [7.815, 10.001, 10.254], [5.871, 6.442, 10.741], [3.668, 0.853, 12.33], [6.699, 9.494, 11.291], [0.465, 4.179, 5.904], [3.65, 2.209, 5.627], [6.328, 10.452, 12.492], [7.27, 10.066, 22.572], [2.022, 3.054, 22.589], [7.178, 8.425, 18.461], [2.023, 10.059, 22.577], [4.466, 6.552, 22.638], [1.863, 8.286, 18.512], [5.895, 3.055, 21.098], [9.71, 3.058, 22.635], [7.27, 3.062, 22.565], [0.65, 10.06, 21.105], [9.712, 6.562, 22.629], [8.356, 7.745, 17.037], [8.266, 10.15, 17.802], [2.848, 9.691, 17.365], [6.214, 4.69, 16.892], [4.997, 2.978, 16.847], [7.469, 4.571, 18.468], [2.022, 6.562, 22.588], [4.466, 3.049, 22.633], [0.652, 3.061, 21.114], [4.913, 6.32, 17.193], [1.19, 3.086, 18.784], [10.035, 4.809, 20.82], [5.206, 0.943, 13.884], [2.059, 8.307, 20.626], [6.28, 1.343, 16.921], [0.931, 10.061, 19.07], [4.742, 2.554, 14.974], [7.307, 8.309, 20.62], [1.998, 4.991, 18.365], [10.033, 8.311, 20.814], [0.745, 6.574, 18.986], [2.062, 4.812, 20.632], [8.565, 8.31, 22.202], [3.314, 1.302, 22.211], [1.417, 9.842, 15.65], [3.265, 6.824, 18.29], [7.308, 4.817, 20.616], [7.388, 1.273, 18.543], [4.465, 10.052, 22.636], [8.941, 5.128, 17.297], [9.712, 10.06, 22.628], [8.562, 1.31, 22.2], [7.305, 1.31, 20.614], [3.776, 1.585, 17.745], [2.953, 0.014, 14.615], [10.034, 1.313, 20.816], [4.779, 1.303, 20.814], [4.563, 6.621, 15.322], [9.57, 2.716, 14.281], [4.784, 4.806, 20.823], [3.314, 8.302, 22.211], [6.092, 3.042, 18.968], [10.444, 8.154, 13.344], [8.562, 4.809, 22.203], [9.975, 6.671, 16.517], [5.896, 10.055, 21.103], [3.717, 4.48, 17.478], [10.061, 9.714, 14.722], [5.522, 10.059, 15.221], [2.058, 1.314, 20.626], [4.782, 8.303, 20.82], [0.971, 5.126, 16.683], [7.272, 6.561, 22.582], [8.615, 2.793, 18.238], [0.653, 6.56, 21.111], [5.901, 6.556, 21.108], [3.317, 4.803, 22.216], [1.949, 1.205, 18.383], [0.929, 1.099, 16.663], [5.976, 10.117, 19.013], [6.372, 6.453, 18.895], [0.778, 8.218, 16.831], [10.113, 3.151, 16.384], [7.44, 8.137, 11.879], [4.807, 10.247, 17.108], [3.934, 5.579, 13.029], [7.862, 9.839, 15.44], [2.89, 9.414, 12.948], [1.7, 8.249, 14.163], [9.642, 6.853, 14.624], [7.336, 1.412, 14.247]]}, "structure_after_r2SCAN": {"cell_angstrom": [10.5, 10.5, 28.0], "elements": "Si O O Si O O O O O O O O O O Si O O O O Si O Si O Si O O O Si O O Si O Si Si O O O O O Si O O Si Si Si Si Si O O O O O O Si Si O O O Si Si Si Si O O O O O O Si Si O O O O Hf O O Hf Hf O O Hf O O O O O Hf Hf O O Hf Hf O O Hf O O O O O Hf O O O Hf Hf Hf O O Hf O O O Hf O O O O O O O O Hf O Hf Hf Hf Hf O O O O O O O O Hf Hf Hf Hf O O O O Nd O Sc O Nd Sc O O O", "tags": "1001111100110100100000001010110110011001000101000001100100111100111110012212212222211111122211212111212122211212122211221122112121112212122211111111111111", "positions_angstrom": [[5.372, 5.098, 9.933], [6.033, 1.217, 6.399], [3.886, 8.082, 8.714], [3.104, 4.846, 11.827], [1.004, 1.677, 11.882], [4.292, 8.107, 13.075], [10.134, 0.415, 9.976], [6.383, 3.88, 10.303], [4.447, 2.524, 8.125], [1.002, 2.716, 5.362], [2.869, 3.342, 12.351], [9.182, 0.668, 12.505], [8.086, 0.843, 8.084], [1.532, 7.698, 9.869], [3.244, 1.565, 8.655], [6.092, 9.52, 7.931], [1.762, 5.693, 11.619], [9.304, 9.105, 8.133], [6.905, 5.936, 6.127], [1.547, 9.244, 5.966], [5.449, 5.414, 8.378], [9.769, 4.477, 8.594], [0.288, 3.91, 7.494], [2.596, 6.413, 6.088], [7.991, 2.896, 12.116], [10.462, 9.365, 5.686], [0.786, 9.633, 12.086], [6.982, 0.121, 7.101], [6.326, 6.372, 13.399], [3.87, 4.761, 10.398], [2.14, 1.703, 5.976], [10.169, 7.16, 11.581], [6.961, 6.562, 11.915], [4.805, 9.402, 8.902], [7.857, 9.764, 6.032], [8.929, 3.575, 9.674], [8.076, 5.434, 11.55], [8.753, 5.523, 7.904], [1.642, 5.239, 5.49], [2.586, 1.913, 11.704], [5.622, 3.816, 6.226], [9.032, 7.354, 6.07], [8.516, 5.862, 6.34], [8.487, 1.93, 13.322], [4.952, 2.414, 6.574], [-0.004, 0.458, 11.577], [9.152, 8.893, 6.498], [4.192, 6.049, 6.069], [2.104, 0.169, 5.424], [2.278, 7.878, 5.384], [9.487, 4.816, 5.479], [2.832, 1.955, 10.12], [5.516, 8.185, 17.249], [5.515, 5.344, 6.742], [2.284, 7.912, 8.466], [5.312, 9.302, 10.419], [2.138, 6.531, 7.644], [2.01, 1.713, 7.613], [8.877, 10.34, 9.121], [4.741, 6.7, 13.707], [0.74, 6.468, 10.622], [7.895, 3.937, 10.903], [3.814, 0.082, 8.492], [1.738, 9.137, 7.569], [0.193, 5.404, 9.566], [7.81, 9.954, 10.242], [5.835, 6.416, 10.757], [3.552, 0.773, 12.345], [6.687, 9.469, 11.273], [0.465, 4.179, 5.904], [3.65, 2.209, 5.627], [6.282, 10.459, 12.436], [7.216, 9.934, 22.541], [1.968, 2.923, 22.558], [7.102, 8.3, 18.419], [1.968, 9.927, 22.546], [4.412, 6.42, 22.607], [1.787, 8.156, 18.473], [5.84, 2.923, 21.067], [9.656, 2.927, 22.604], [7.216, 2.93, 22.534], [0.595, 9.928, 21.074], [9.657, 6.43, 22.598], [8.272, 7.673, 16.96], [8.221, 10.046, 17.817], [2.757, 9.583, 17.341], [6.147, 4.556, 16.853], [4.922, 2.844, 16.807], [7.398, 4.449, 18.417], [1.968, 6.43, 22.557], [4.412, 2.918, 22.602], [0.598, 2.929, 21.083], [4.846, 6.189, 17.153], [1.13, 2.963, 18.73], [9.981, 4.678, 20.789], [5.129, 0.804, 13.853], [2.004, 8.175, 20.595], [6.226, 1.199, 16.878], [0.863, 9.929, 19.044], [4.644, 2.401, 14.956], [7.252, 8.177, 20.59], [1.94, 4.883, 18.324], [9.979, 8.179, 20.783], [0.679, 6.454, 18.969], [2.007, 4.68, 20.602], [8.51, 8.178, 22.172], [3.26, 1.17, 22.18], [1.329, 9.725, 15.619], [3.191, 6.694, 18.246], [7.254, 4.685, 20.586], [7.302, 1.16, 18.522], [4.411, 9.92, 22.605], [8.877, 5.031, 17.279], [9.657, 9.928, 22.598], [8.507, 1.178, 22.169], [7.251, 1.178, 20.583], [3.718, 1.449, 17.72], [2.909, -0.145, 14.626], [9.98, 1.181, 20.785], [4.724, 1.171, 20.783], [4.491, 6.547, 15.301], [9.485, 2.598, 14.386], [4.73, 4.674, 20.792], [3.26, 8.17, 22.18], [6.029, 2.911, 18.94], [10.312, 8.093, 13.31], [8.508, 4.678, 22.172], [9.87, 6.577, 16.446], [5.842, 9.924, 21.072], [3.651, 4.354, 17.427], [9.95, 9.622, 14.72], [5.508, 9.913, 15.177], [2.004, 1.182, 20.595], [4.728, 8.172, 20.789], [0.903, 5.029, 16.658], [7.217, 6.429, 22.551], [8.537, 2.663, 18.145], [0.598, 6.428, 21.08], [5.846, 6.424, 21.077], [3.263, 4.671, 22.185], [1.884, 1.066, 18.344], [0.844, 0.999, 16.64], [5.913, 9.996, 18.984], [6.315, 6.319, 18.86], [0.704, 8.091, 16.793], [10.118, 3.078, 16.441], [7.418, 8.124, 11.904], [4.721, 10.105, 17.028], [3.949, 5.49, 13.008], [7.817, 9.926, 15.513], [2.781, 9.313, 12.904], [1.578, 8.168, 14.106], [9.586, 6.719, 14.557], [7.243, 1.365, 14.234]]}, "notes_on_the_results": {"known_limit": "Where our DFT code holds a lanthanide's 4f shell in the core, it uses pslibrary's PAW files with an added f projector. That projector was set by agreement with VASP, so a repeat in VASP isn't wholly independent. "}, "run_times": ["melt and quench of 2 cells with the learned potential PET-MAD, 64 runs (154 atoms): 2,997 to 4,966 s each on 4 vCPUs (AMD EPYC, Intel Xeon).", "r²SCAN relaxation in our DFT code, 128 runs (154 atoms): 98 to 805 s each on 16 vCPUs (AMD EPYC, Intel Xeon).", "HSE06 single point in our DFT code, 4 runs (154 atoms): 372 to 585 s each on 16 vCPUs (AMD EPYC)."]}